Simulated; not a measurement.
{"formula": "Bi2CuTaO6", "space_group": "P2_1/c", "property": "orbital make-up of the electronic states", "method": {"name": "r²SCAN, with Löwdin's projections of the states", "program": "our DFT code", "known_error": "In our tests on 61 crystals, our DFT code and VASP agreed within 0.05 eV on a centre and 1 point on a share nine times in ten, but another choice of orbitals often changes a share by 10 to 60% of itself, and typically moves a centre by 0.1 eV, or by 0.3 for an early metal's d and 0.7 for a metal's p."}, "notes": ["Our DFT code projects the states on free atoms' orbitals, made orthogonal by Löwdin's method, and our own script averages over energy, so counts and shares are approximate.", "A shell's centre is the mean energy of the middle 80% of its filled states, over all its element's atoms, and its marks are the means around their 10% and 90% points. Its count includes its share of the bonds, so a formally empty shell has one too.", "What a shell has below the lowest energy that is counted, as in the 2s bands of N, O and F, is left out, so its count can be short.", "Energies are from the valence-band top, and states are counted down to −12 eV, or −17 for Bi 6s. A shell may have gaps between its marks, so its centre is a mean and needn't be a level. Weight in a distant band can pull a mark far out, and the centre too.", "The shares of the highest filled and the lowest empty state are means over any states that are degenerate with them. Those within 0.3 eV can differ, since a flatter band nearby can outweigh that state.", "The rest of the states lies in shells that aren't named, such as most elements' outer s, or in no orbital, as between the atoms. Most metals' empty p shells aren't projected on, so their neighbours' counts and shares take in part of that weight.", "These states are calculated without spin–orbit coupling, which would split Bi 6p and Ta 5d.", "The remaining notes are on the crystal's structure and ground state.", "r²SCAN binds monovalent Cu in oxides too weakly against divalent Cu and the metal, by about 0.1 eV for each Cu atom in our test against measurement. So it makes Cu₂O unstable against CuO and Cu, though the real one is stable.", "r²SCAN puts Cu's and Ag's filled d levels too high, so such a compound's gap is typically 0.8 to 1.5 eV too narrow, and can close.", "With spin–orbit coupling a gap in r²SCAN is usually too narrow, so it needn't be nearer the real one than the gap without."], "structure": {"cell": {"a": 5.682, "b": 4.985, "c": 11.246, "beta": 118.74}, "sites": [["Bi", "4e", 0.2028, 0.0378, 0.7065], ["Cu", "2a", 0, 0, 0], ["Ta", "2d", 0.5, 0, 0.5], ["O", "4e", 0.1705, 0.2186, 0.4544], ["O", "4e", 0.2628, 0.7295, 0.8471], ["O", "4e", 0.4222, 0.7114, 0.1306]], "relaxed_in": "r²SCAN", "starting_structure": "a calculated one from the Alexandria database"}, "values": {"filled_shells": {"Bi 6s": {"electrons_per_atom": 1.7, "centre_eV": -9.55, "lower_mark_eV": -11.3, "upper_mark_eV": -2.3}, "Bi 6p": {"electrons_per_atom": 1.3, "centre_eV": -5.36, "lower_mark_eV": -6.8, "upper_mark_eV": -2.8}, "Cu 3d": {"electrons_per_atom": 9.7, "centre_eV": -1.14, "lower_mark_eV": -3.1, "upper_mark_eV": -0.4}, "Ta 5d": {"electrons_per_atom": 2.4, "centre_eV": -5.48, "lower_mark_eV": -7.3, "upper_mark_eV": -2.6}, "O 2p": {"electrons_per_atom": 5.0, "centre_eV": -4.29, "lower_mark_eV": -6.7, "upper_mark_eV": -2.3}}, "shares_within_0.3_eV_of_the_valence_band_top_percent": {"Cu 3d": 68, "O 2p": 19, "Ta 5d": 2, "Bi 6p": 1, "Bi 6s": 1, "the rest": 9}, "shares_within_0.3_eV_of_the_conduction_band_bottom_percent": {"Bi 6p": 39, "Ta 5d": 23, "O 2p": 8, "Cu 3d": 8, "Bi 6s": 1, "the rest": 21}, "shares_of_the_highest_filled_state_percent": {"Cu 3d": 62, "O 2p": 27, "Bi 6s": 3, "the rest": 8}, "shares_of_the_lowest_empty_state_percent": {"Bi 6p": 37, "Ta 5d": 22, "Cu 3d": 10, "O 2p": 5, "Bi 6s": 1, "the rest": 25}}, "ground_state": {"method": "r²SCAN", "program": "our DFT code", "energy_above_hull_meV_per_atom": 101, "magnetic_order": "none"}, "run_times": {"this_property": ["Our DFT code, r²SCAN single point with density of states (20 atoms, 75 k-points, 660-point k-mesh for the density of states): 30 s on 16 vCPUs (AMD EPYC)."]}}